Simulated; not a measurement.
{"formula": "C13H24ClNO", "space_group": "P-1", "property": "electric field gradients and quadrupole couplings", "method": {"name": "r²SCAN+rVV10", "program": "dft", "known_error": "In our tests on 74 crystals, 83 quadrupole couplings of various elements lay typically 10% from the measured ones, and within 25% four times in five, though small ones can be far off."}, "notes": ["The gradients are for atoms at rest. Vzz is the tensor's principal value of largest size. A coupling is the size of eQVzz/h, for the isotope's tabulated quadrupole moment Q (Stone, IAEA, INDC(NDS)-0833, 2021). A site's number counts its element's sites in the structure's order.", "Our tests had no ²H, and no ¹⁴N in a molecule. Where water or a CH₃, NH₃ or NH₄ group turns, a measured coupling is an average, and can be far smaller.", "The remaining notes are on the crystal's structure and ground state.", "In a crystal of molecules, the gap in r²SCAN+rVV10 was typically 35 to 45% narrower than by G₀W₀ in our tests."], "caution": "Some of these results are doubtful; see the notes after them.", "values": {"sites": {"C1": {"Vzz_1e21_V_per_m2": 1.0, "asymmetry": 0.25}, "C2": {"Vzz_1e21_V_per_m2": 3.24, "asymmetry": 0.03}, "C3": {"Vzz_1e21_V_per_m2": 3.08, "asymmetry": 0.15}, "C4": {"Vzz_1e21_V_per_m2": 4.08, "asymmetry": 0.21}, "C5": {"Vzz_1e21_V_per_m2": 3.29, "asymmetry": 0.06}, "C6": {"Vzz_1e21_V_per_m2": 2.35, "asymmetry": 0.59}, "C7": {"Vzz_1e21_V_per_m2": 3.17, "asymmetry": 0.05}, "C8": {"Vzz_1e21_V_per_m2": 1.06, "asymmetry": 0.51}, "C9": {"Vzz_1e21_V_per_m2": 3.96, "asymmetry": 0.35}, "C10": {"Vzz_1e21_V_per_m2": 2.88, "asymmetry": 0.19}, "C11": {"Vzz_1e21_V_per_m2": 0.81, "asymmetry": 0.19}, "C12": {"Vzz_1e21_V_per_m2": 4.37, "asymmetry": 0.29}, "C13": {"Vzz_1e21_V_per_m2": 3.83, "asymmetry": 0.24}, "H1": {"Vzz_1e21_V_per_m2": 2.83, "asymmetry": 0.04, "isotope": "2H", "quadrupole_coupling_size_MHz": 0.195, "highest_NQR_line_MHz": 0.148}, "H2": {"Vzz_1e21_V_per_m2": 2.76, "asymmetry": 0.03, "isotope": "2H", "quadrupole_coupling_size_MHz": 0.191, "highest_NQR_line_MHz": 0.145}, "H3": {"Vzz_1e21_V_per_m2": 2.77, "asymmetry": 0.03, "isotope": "2H", "quadrupole_coupling_size_MHz": 0.192, "highest_NQR_line_MHz": 0.145}, "H4": {"Vzz_1e21_V_per_m2": 2.8, "asymmetry": 0.07, "isotope": "2H", "quadrupole_coupling_size_MHz": 0.194, "highest_NQR_line_MHz": 0.149}, "H5": {"Vzz_1e21_V_per_m2": 2.82, "asymmetry": 0.03, "isotope": "2H", "quadrupole_coupling_size_MHz": 0.195, "highest_NQR_line_MHz": 0.148}, "H6": {"Vzz_1e21_V_per_m2": 3.65, "asymmetry": 0.12, "isotope": "2H", "quadrupole_coupling_size_MHz": 0.252, "highest_NQR_line_MHz": 0.197}, "H7": {"Vzz_1e21_V_per_m2": 2.68, "asymmetry": 0.09, "isotope": "2H", "quadrupole_coupling_size_MHz": 0.185, "highest_NQR_line_MHz": 0.143}, "H8": {"Vzz_1e21_V_per_m2": 2.84, "asymmetry": 0.04, "isotope": "2H", "quadrupole_coupling_size_MHz": 0.196, "highest_NQR_line_MHz": 0.149}, "H9": {"Vzz_1e21_V_per_m2": 2.51, "asymmetry": 0.09, "isotope": "2H", "quadrupole_coupling_size_MHz": 0.174, "highest_NQR_line_MHz": 0.134}, "H10": {"Vzz_1e21_V_per_m2": 3.73, "asymmetry": 0.12, "isotope": "2H", "quadrupole_coupling_size_MHz": 0.258, "highest_NQR_line_MHz": 0.201}, "H11": {"Vzz_1e21_V_per_m2": 2.78, "asymmetry": 0.03, "isotope": "2H", "quadrupole_coupling_size_MHz": 0.192, "highest_NQR_line_MHz": 0.146}, "H12": {"Vzz_1e21_V_per_m2": 2.79, "asymmetry": 0.04, "isotope": "2H", "quadrupole_coupling_size_MHz": 0.193, "highest_NQR_line_MHz": 0.147}, "H13": {"Vzz_1e21_V_per_m2": 2.62, "asymmetry": 0.04, "isotope": "2H", "quadrupole_coupling_size_MHz": 0.181, "highest_NQR_line_MHz": 0.138}, "H14": {"Vzz_1e21_V_per_m2": 2.48, "asymmetry": 0.07, "isotope": "2H", "quadrupole_coupling_size_MHz": 0.172, "highest_NQR_line_MHz": 0.132}, "H15": {"Vzz_1e21_V_per_m2": 2.79, "asymmetry": 0.04, "isotope": "2H", "quadrupole_coupling_size_MHz": 0.193, "highest_NQR_line_MHz": 0.147}, "H16": {"Vzz_1e21_V_per_m2": 2.56, "asymmetry": 0.08, "isotope": "2H", "quadrupole_coupling_size_MHz": 0.177, "highest_NQR_line_MHz": 0.136}, "H17": {"Vzz_1e21_V_per_m2": 2.84, "asymmetry": 0.06, "isotope": "2H", "quadrupole_coupling_size_MHz": 0.196, "highest_NQR_line_MHz": 0.15}, "H18": {"Vzz_1e21_V_per_m2": 2.7, "asymmetry": 0.08, "isotope": "2H", "quadrupole_coupling_size_MHz": 0.187, "highest_NQR_line_MHz": 0.144}, "H19": {"Vzz_1e21_V_per_m2": 2.57, "asymmetry": 0.09, "isotope": "2H", "quadrupole_coupling_size_MHz": 0.178, "highest_NQR_line_MHz": 0.137}, "H20": {"Vzz_1e21_V_per_m2": 2.81, "asymmetry": 0.04, "isotope": "2H", "quadrupole_coupling_size_MHz": 0.194, "highest_NQR_line_MHz": 0.148}, "H21": {"Vzz_1e21_V_per_m2": 2.6, "asymmetry": 0.08, "isotope": "2H", "quadrupole_coupling_size_MHz": 0.18, "highest_NQR_line_MHz": 0.139}, "H22": {"Vzz_1e21_V_per_m2": 2.82, "asymmetry": 0.04, "isotope": "2H", "quadrupole_coupling_size_MHz": 0.195, "highest_NQR_line_MHz": 0.148}, "H23": {"Vzz_1e21_V_per_m2": 2.85, "asymmetry": 0.06, "isotope": "2H", "quadrupole_coupling_size_MHz": 0.197, "highest_NQR_line_MHz": 0.151}, "H24": {"Vzz_1e21_V_per_m2": 2.71, "asymmetry": 0.07, "isotope": "2H", "quadrupole_coupling_size_MHz": 0.187, "highest_NQR_line_MHz": 0.144}, "O": {"Vzz_1e21_V_per_m2": -13.9, "asymmetry": 0.85, "isotope": "17O", "quadrupole_coupling_size_MHz": 8.63, "highest_NQR_line_MHz": 2.34}, "N": {"Vzz_1e21_V_per_m2": -0.45, "asymmetry": 0.92, "isotope": "14N", "quadrupole_coupling_size_MHz": 0.223, "highest_NQR_line_MHz": 0.219}, "Cl": {"Vzz_1e21_V_per_m2": 1.86, "asymmetry": 0.5, "Vzz_axis": "at 33° to the line to its nearest atom, an H", "isotope": "35Cl", "quadrupole_coupling_size_MHz": 3.68, "highest_NQR_line_MHz": 1.91}}}, "structure": {"cell": {"a": 8.042, "b": 8.375, "c": 10.687, "alpha": 80.85, "beta": 78.66, "gamma": 69.06}, "sites": [["C", "2i", 0.0292, 0.3189, 0.3422], ["C", "2i", 0.0873, 0.1866, 0.9122], ["C", "2i", 0.1488, 0.1559, 0.0296], ["C", "2i", 0.1593, 0.3991, 0.2589], ["C", "2i", 0.1825, 0.2469, 0.8031], ["C", "2i", 0.3072, 0.1837, 0.0393], ["C", "2i", 0.3386, 0.277, 0.8122], ["C", "2i", 0.3342, 0.702, 0.8486], ["C", "2i", 0.3795, 0.1344, 0.1641], ["C", "2i", 0.4016, 0.2436, 0.9291], ["C", "2i", 0.4162, 0.3185, 0.4576], ["C", "2i", 0.4134, 0.1964, 0.3689], ["C", "2i", 0.4645, 0.3913, 0.1742], ["H", "2i", 0.0336, 0.8375, 0.0965], ["H", "2i", 0.0433, 0.194, 0.3151], ["H", "2i", 0.0405, 0.3034, 0.4437], ["H", "2i", 0.0773, 0.1051, 0.1143], ["H", "2i", 0.1073, 0.596, 0.6689], ["H", "2i", 0.0701, 0.0393, 0.6047], ["H", "2i", 0.1257, 0.4388, 0.162], ["H", "2i", 0.1356, 0.2659, 0.7116], ["H", "2i", 0.1585, 0.5126, 0.2973], ["H", "2i", 0.1887, 0.9125, 0.5043], ["H", "2i", 0.2693, 0.6073, 0.8903], ["H", "2i", 0.2856, 0.4178, 0.4802], ["H", "2i", 0.2806, 0.7634, 0.7601], ["H", "2i", 0.317, 0.0483, 0.2265], ["H", "2i", 0.2944, 0.7994, 0.9157], ["H", "2i", 0.3225, 0.1262, 0.4133], ["H", "2i", 0.4181, 0.3191, 0.7282], ["H", "2i", 0.4112, 0.4461, 0.0847], ["H", "2i", 0.4295, 0.4971, 0.2331], ["H", "2i", 0.4554, 0.2409, 0.5459], ["H", "2i", 0.4521, 0.8962, 0.653], ["H", "2i", 0.5168, 0.3806, 0.4208], ["H", "2i", 0.4696, 0.7433, 0.0685], ["H", "2i", 0.5241, 0.0669, 0.149], ["O", "2i", 0.1942, 0.9687, 0.5759], ["N", "2i", 0.3536, 0.2813, 0.2416], ["Cl", "2i", 0.2004, 0.8004, 0.3249]], "relaxed_in": "r²SCAN+rVV10", "starting_structure": "a measured one from the Crystallography Open Database"}, "ground_state": {"method": "r²SCAN+rVV10", "program": "dft", "energy_above_hull_meV_per_atom": 109, "magnetic_order": "none"}, "notes_on_the_results": {"notes": ["By Löwdin's projections, Cl's p orbital along the axis of Vzz holds 1.87 electrons, and the two across it 1.92 each on average. These counts move charge from anions to cations, so they compare only between sites with like neighbours, and to about 0.03 electron. In our tests an imbalance of under 0.2 electron followed the gradient poorly.", "Where the asymmetry is near 1, Vzz's sign and axis say little.", "The remaining notes are on the crystal's structure and ground state.", "Its volume ends 5% smaller than in the measured structure from which it began. The calculation leaves out thermal and zero-point expansion."]}, "run_times": {"this_property": ["r²SCAN+rVV10 single point with electric field gradients (80 atoms, 60 k-points): 36 s on 16 vCPUs (Intel Xeon).", "r²SCAN+rVV10 single point (80 atoms, 60 k-points): 52 s on 16 vCPUs (Intel Xeon).", "Together these used 23 vCPU-minutes."]}}